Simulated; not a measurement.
{"what": "Modifying a surface, as before an etch: added Cl, on bare NiAl(110)", "coverage": "12 Cl atoms in the cell, which is 13.0 per nm², or 3/2 for each (1×1) cell of the unreconstructed face", "series": "The coverage changes, through 1, 4, 8, 12 and 16 in the cell.", "method": "Plane-wave PAW DFT in our DFT code, with a smooth cutoff centred on 570 eV, a Γ-centred 3×3 mesh, a dipole correction, and Gaussian smearing of 0.2 eV, extrapolated to zero. Slabs and gases were relaxed in r²SCAN+rVV10. RPBE and rev-vdW-DF2 are single points on the r²SCAN+rVV10 structures and lattice, and of those only rev-vdW-DF2 has dispersion. The cell keeps the untreated lattice, so a modified layer can be strained. Energies have no zero-point, thermal or spin–orbit terms, and none is a barrier. Each slab's energy had a search for lower electronic states, spin-polarised ones included. Each gas is the lowest of a few shapes, in each functional's own lowest spin, which needn't be the measured ground state.", "starting_surface": "Al₃₂Ni₃₂, over 92.4 Å². The slab was cut from the bulk crystal, with 4 atomic layers. The lowest 2 are held at the bulk's places.", "search": "Basin hopping with short anneals, on the learned potentials PET-MAD-XS and PET-MAD-S (1.6), which have no spin, tried 13,404 structures, with the added atoms on the surface, in its bonds and beneath it. From the lowest, 400 more were tried on another learned potential. The lowest structures at a neighbouring coverage (after a further search) and with other added elements were also tried here, first on a learned potential. The surface's own atoms could move, but none was added or lost. A structure didn't count if a molecule had come off, if two like added atoms had bonded, if one lay among the held atoms, or if it stood over 6 Å above the starting top. DFT calculated 21 of them and relaxed 19, with PET-MAD-S choosing the optimiser's steps. DFT ranked them without spin, apart from the few that had a search for lower states, and then tried 18 of the others again with spin. The lowest in this cell needn't be the real surface's form, nor one that it can reach.", "known_errors": "This kind's check against measurements passed for structures, and missed for energies and levels. In r²SCAN+rVV10, 25 bond lengths of adatoms on metals, Si and Ge were off by a mean 1.3% (0.03 Å), and the commonest site was right in all 30 layers, though for I on Ni(100) the lowest structure was a rebuilt one, and not the measured overlayer. It overbound H, O, Cl and I on metals by a mean 12% of the bond to the free atom (0.41 eV in 14 cases, against a mark of 8%), and by 28% in the four with a halogen. On those 14, rev-vdW-DF2 erred by 12% and RPBE by 5%. They take the lowest calculated coverage, which can be below the measured one. In r²SCAN+rVV10, eight changes of a work function, ionisation energy or electron affinity were off by a mean 38% (0.51 eV, against a mark of 25%), and 11 of 12 measured signs were right. The largest error was 87% (2.6 eV), for O on diamond, where the search found a rebuilt layer that the real surface needn't have. Against nine measured enthalpies of reactions among main-group gases, the bare electronic energies were off by a mean 2% (0.16 eV) in r²SCAN+rVV10, 8% in RPBE, 5% in rev-vdW-DF2 and 2% in HSE06. Against four of tungsten's fluorides, which also lack spin–orbit coupling, r²SCAN+rVV10 overbound by a mean 7% (0.9 eV). Removal energies haven't been checked against measurements, and aren't etch rates. They can jump by several eV between coverages, with how well the hole heals. Of about 1,600 whose remaining atoms another calculation also reached, a fifth were over 10% lower with the rest in its lowest known form. RPBE's removal energies can be far below the others'. In one test each on Si, TiN and HfO₂, relaxing the slabs in RPBE at its own volume raised them by 1, 5 and 19% (up to 0.65 eV), which closed under a fifth of that difference. A second search, twice as hard and from another seed, ended over 0.05 eV a cell above or below the first in 3 of 78 plain overlayers, and in 33 of 76 rebuilt layers. Those 33 differed by a median 3% of the mean reaction energy (0.04 eV), and four by over 10%. On the same structures and one k-point, VASP differed from our DFT code by a mean 0.7% in both 173 reaction energies (0.01 eV) and 100 removal energies (0.03 eV). Lower structures can still have been missed. A rebuilt layer's shift of levels depends on the structure that its search ended in, which all the methods share. In 76 such layers a second search moved it by a mean 22% (0.24 eV) in r²SCAN+rVV10, and by up to 2 eV, with a change of sign. It moved 78 plain overlayers' shifts by a mean 4%, and seven of those by 0.05 to 0.5 eV.", "lowest_structure_in_r²SCAN+rVV10": "Back bonds broken in the cell: 14. Added atoms that lie beneath a neighbour: 4. Atoms other than H, N, O, S and halogens that lie over 1.2 Å from the starting places that they best match: 2 Al (up to 6.7 Å; 2 lifted by over 1.5 Å, and at most 3.7) and 1 Ni (up to 2.3 Å). New bonds among the surface's own atoms: 5 Ni–Ni.", "reaction_energies_eV (negative is downhill)": [{"reaction": "1/2 Cl₂(g) → Cl(surface)", "mean_from_the_starting_surface": {"r²SCAN+rVV10": -2.06, "RPBE": -1.49, "rev-vdW-DF2": -1.88}, "methods_on_its_sign": "they agree", "mean_from_8_to_12_in_the_cell": {"r²SCAN+rVV10": -1.76, "RPBE": -1.45, "rev-vdW-DF2": -1.66}}, {"reaction": "Cl(g) → Cl(surface)", "mean_from_the_starting_surface": {"r²SCAN+rVV10": -3.37, "RPBE": -2.78, "rev-vdW-DF2": -3.3}, "methods_on_its_sign": "they agree"}, {"reaction": "HCl(g) → Cl(surface) + 1/2 H₂(g)", "mean_from_the_starting_surface": {"r²SCAN+rVV10": -1.1, "RPBE": -0.58, "rev-vdW-DF2": -1.02}, "methods_on_its_sign": "they agree"}], "taking_off_an_atom": {"about": "The energy to take one atom of the surface into the gas, alone or with ligands from within 5 Å. PET-MAD-S ranked up to 12 unlike atoms that have enough within that reach, mostly with only their own and the nearest others, and DFT relaxed what the easiest of those left behind. That had no further search, so each value is an upper bound on its reaction's energy in this cell. A lone atom was taken from a modified site. Bonds and moves are net changes, since a like atom can drop into the hole. Only these products were tried.", "from_this_surface": [{"leaves_as": "Ni(g)", "its_unpaired_electrons_in_r²SCAN+rVV10": 2, "energy_eV": {"r²SCAN+rVV10": 5.09, "RPBE": 4.37, "rev-vdW-DF2": 5.18}, "methods_on_the_sign": "they agree", "bonds_cut": {"Al–Ni": 5, "Ni–Ni": 1, "Ni–Cl": 1}, "atoms_tried": 8, "largest_move_of_the_rest_Å": 0.22, "doubts": ["Some of these results are doubtful; see the notes after them."], "notes_on_the_results": {"doubts": ["It's magnetic in r²SCAN+rVV10 (0.6 μB over all atoms) but hardly or not at all in RPBE, so that may be r²SCAN's known excess of magnetism."]}}, {"leaves_as": "NiCl₂(g)", "its_unpaired_electrons_in_r²SCAN+rVV10": 2, "energy_eV": {"r²SCAN+rVV10": 3.34, "RPBE": 2.11, "rev-vdW-DF2": 3.59}, "methods_on_the_sign": "they agree", "bonds_cut": {"Al–Cl": 2, "Al–Ni": 4, "Ni–Ni": 2, "Ni–Cl": 1}, "net_bonds_gained_by_the_rest": {"Al–Ni": 1, "Ni–Cl": -1}, "its_ligands": "It had 1 of its 2 ligands, but by the net change it left 1 of those behind, and took 2 from other atoms.", "atoms_tried": 8, "largest_move_of_the_rest_Å": 1.77, "doubts": ["Some of these results are doubtful; see the notes after them."], "notes_on_the_results": {"doubts": ["It's magnetic in r²SCAN+rVV10 (0.9 μB over all atoms) but hardly or not at all in RPBE, so that may be r²SCAN's known excess of magnetism."]}}, {"leaves_as": "AlCl₃(g)", "its_unpaired_electrons_in_r²SCAN+rVV10": 0, "energy_eV": {"r²SCAN+rVV10": 1.28, "RPBE": -0.27, "rev-vdW-DF2": 1.16}, "methods_on_the_sign": "they disagree, though the two with dispersion agree", "bonds_cut": {"Al–Cl": 2}, "its_ligands": "It had 3 of its 3 ligands already.", "atoms_tried": 6, "largest_move_of_the_rest_Å": 0.53, "doubts": ["Some of these results are doubtful; see the notes after them."], "notes_on_the_results": {"doubts": ["It's magnetic in r²SCAN+rVV10 (0.9 μB over all atoms) but hardly or not at all in RPBE, so that may be r²SCAN's known excess of magnetism."]}}], "from_the_starting_surface": [{"leaves_as": "Ni(g)", "its_unpaired_electrons_in_r²SCAN+rVV10": 2, "energy_eV": {"r²SCAN+rVV10": 5.87, "RPBE": 5.21, "rev-vdW-DF2": 5.91}, "methods_on_the_sign": "they agree", "bonds_cut": {"Al–Ni": 6}, "atoms_tried": 1, "largest_move_of_the_rest_Å": 0.11}]}, "the_modified_layer": {"about": "All in r²SCAN+rVV10, as means over each group. For the surface's own atoms, two numbers are the values before and after the modification. Bonds are judged by distance. A back bond joins two of the starting surface's atoms, other than H and terminal groups, and counts as broken once it's 25% longer or another atom has gone into it. ICOHP (more negative for a stronger covalent bond, and not a bond energy) and the bond order ICOBI come from our DFT code's own, still provisional projection, and compare only between bonds of the same elements. Bader's charges are left out where their basins are in doubt. Löwdin's depend on the projection, and show only trends.", "added_atoms": [{"atoms": "4 Cl, bonded to 1 Al", "height_over_those_Å": 0.96, "Bader_charge_e": -0.81, "Löwdin_charge_e": -0.29, "Cl–Al": {"length_Å": 2.086, "ICOHP_eV": -7.22, "ICOBI": 0.91}}, {"atoms": "3 Cl, bonded to 1 Al and 1 Ni", "height_over_those_Å": 1.78, "Bader_charge_e": -0.71, "Löwdin_charge_e": -0.18, "Cl–Ni": {"length_Å": 2.271, "ICOHP_eV": -1.57, "ICOBI": 0.23}, "Cl–Al": {"length_Å": 2.224, "ICOHP_eV": -5.59, "ICOBI": 0.67}}, {"atoms": "2 Cl, bonded to 2 Al, with at least one of those over 0.6 Å above it", "height_over_those_Å": 0.71, "Bader_charge_e": -0.85, "Löwdin_charge_e": -0.17, "Cl–Al": {"length_Å": 2.345, "range_Å": [2.22, 2.52], "ICOHP_eV": -4.4, "ICOBI": 0.53}}, {"atoms": "1 Cl, bonded to 1 Al and 2 Ni", "height_over_those_Å": 1.78, "Bader_charge_e": -0.68, "Löwdin_charge_e": -0.16, "Cl–Ni": {"length_Å": 2.372, "ICOHP_eV": -1.19, "ICOBI": 0.17}, "Cl–Al": {"length_Å": 2.263, "ICOHP_eV": -5.05, "ICOBI": 0.58}}, {"atoms": "1 Cl, bonded to 1 Al and 2 Ni, with at least one of those over 0.6 Å above it", "height_over_those_Å": 0.46, "Bader_charge_e": -0.71, "Löwdin_charge_e": -0.21, "Cl–Ni": {"length_Å": 2.299, "range_Å": [2.25, 2.35], "ICOHP_eV": -1.46, "ICOBI": 0.18}, "Cl–Al": {"length_Å": 2.26, "ICOHP_eV": -4.86, "ICOBI": 0.53}}, {"atoms": "1 Cl, bonded to 1 Al and 1 Ni, with at least one of those over 0.6 Å above it", "height_over_those_Å": 0.39, "Bader_charge_e": -0.75, "Löwdin_charge_e": -0.22, "Cl–Ni": {"length_Å": 2.353, "ICOHP_eV": -1.32, "ICOBI": 0.18}, "Cl–Al": {"length_Å": 2.236, "ICOHP_eV": -5.18, "ICOBI": 0.58}}], "lowest_and_highest_added_atom_over_the_starting_top_Å": [1.42, 5.41], "mean_distance_to_the_nearest_like_added_atom_Å": {"Cl": 3.33}, "the_surface's_atoms": [{"atoms": "6 Al, bonded to 1 Cl of the added atoms", "rise_Å": -0.03, "Bader_charge_e": [1.51, 1.89], "change_of_Löwdin_charge_e": 0.18, "back_bonds_an_atom": {"before": 6.0, "kept": 5.8, "broken": 0.2}, "kept_back_bonds": {"to": "Ni", "length_Å": [2.509, 2.488], "ICOHP_eV": [-1.42, -1.44], "ICOBI": [0.241, 0.233]}}, {"atoms": "2 lifted Al, bonded to 4 Cl of the added atoms", "rise_Å": 3.55, "Bader_charge_e": [1.51, 2.46], "change_of_Löwdin_charge_e": 1.19, "back_bonds_an_atom": {"before": 6.0, "kept": 0.0, "broken": 6.0}}, {"atoms": "8 Ni, bonded to 1 Cl of the added atoms", "rise_Å": -0.03, "Bader_charge_e": [-1.81, -1.17], "change_of_Löwdin_charge_e": -0.01, "back_bonds_an_atom": {"before": 6.0, "kept": 4.8, "broken": 1.2, "new": {"Ni": 1.6}}, "kept_back_bonds": {"to": "Al", "length_Å": [2.442, 2.448], "ICOHP_eV": [-1.55, -1.56], "ICOBI": [0.26, 0.255]}}], "broken_back_bonds_in_the_cell": 14, "the_cell's_net_and_summed_absolute_moments_μB": {"after": [0.34, 0.5]}}, "levels_eV": {"work_function_before_and_after": {"r²SCAN+rVV10": [4.87, 6.26], "RPBE": [4.62, 6.04], "rev-vdW-DF2": [4.89, 6.28]}, "its_change": {"r²SCAN+rVV10": 1.38, "RPBE": 1.42, "rev-vdW-DF2": 1.39}}, "other_structures": {"others_that_r²SCAN+rVV10_relaxed_to_within_0.01_to_0.2_eV_a_cell": 10, "some_with_other_sites_or_bonds (which needn't be the next lowest)": [{"r²SCAN+rVV10_energy_above_this_one_eV_a_cell": 0.1, "added_atoms": "4 Cl bonded to 1 Al and 1 Ni; 2 Cl bonded to 1 Al; 2 Cl bonded to 1 Al and 1 Ni, with at least one of those over 0.6 Å above it; 2 Cl bonded to 1 Al, with at least one of those over 0.6 Å above it; 1 Cl bonded to 1 Al and 2 Ni; 1 Cl bonded to 2 Al. Broken bonds of the surface's own: 14. New ones: 3."}, {"r²SCAN+rVV10_energy_above_this_one_eV_a_cell": 0.17, "added_atoms": "3 Cl bonded to 1 Al; 3 Cl bonded to 2 Al; 2 Cl bonded to 1 Al and 1 Ni, with at least one of those over 0.6 Å above it; 2 Cl bonded to 2 Al, with at least one of those over 0.6 Å above it; 1 Cl bonded to 1 Al and 1 Ni; 1 Cl bonded to 3 Ni. Broken bonds of the surface's own: 22. New ones: 7."}]}, "structure": {"about": "Relaxed in r²SCAN+rVV10, in Cartesian Å, and without its 32 deepest atoms.", "cell": [[11.43, 0.0, 0.0], [-5.715, 8.082, 0.0], [0.0, 0.0, 26.0]], "added": ["Cl 2.95 1.17 13.55", "Cl 5.60 7.60 12.72", "Cl -0.23 7.17 12.20", "Cl 9.16 2.31 12.11", "Cl 0.98 2.38 10.71", "Cl 4.44 2.28 10.66", "Cl -3.12 7.57 10.36", "Cl 6.16 5.02 9.82", "Cl 2.57 5.33 9.74", "Cl -1.44 4.57 9.71", "Cl 6.97 0.51 9.68", "Cl 10.13 0.18 9.56"], "others": ["Al 3.94 0.46 11.86", "Al -0.66 1.12 11.51", "Al 4.27 1.99 8.28", "Al 1.32 2.06 8.24", "Ni -2.90 8.07 8.07", "Al -1.43 6.13 8.07", "Al 7.35 1.98 8.05", "Al 7.02 6.04 8.03", "Al 1.46 6.04 7.98", "Ni 9.94 1.87 7.93", "Ni 5.80 3.86 7.93", "Ni 2.81 3.95 7.93", "Ni -0.03 8.02 7.90", "Ni -2.81 4.02 7.86", "Ni -0.08 4.00 7.85", "Ni 0.15 0.04 7.84", "Ni 2.87 2.04 6.16", "Ni 5.73 2.01 6.14", "Al 9.95 0.01 6.12", "Ni -2.85 6.04 6.09", "Al 4.30 4.06 6.07", "Ni 0.00 6.08 6.05", "Al 4.26 0.02 6.04", "Al 1.46 8.08 6.02", "Al 1.43 4.03 6.01", "Ni 5.67 6.09 6.01", "Ni 0.02 2.02 6.00", "Al 7.13 4.06 6.00", "Al 1.47 0.00 6.00", "Al -1.43 4.00 5.97", "Ni 2.86 6.05 5.96", "Ni 8.56 2.04 5.95"]}, "run_times": ["r²SCAN+rVV10 relaxation of the starting surface in our DFT code, with other functionals' single points (64 atoms): 1,199 s on 16 vCPUs (AMD EPYC).", "r²SCAN+rVV10 relaxations of a gas in our DFT code, with other functionals' single points, 7 runs (1 to 4 atoms): 29 to 1,291 s each on 8 vCPUs (AMD EPYC).", "relaxations with the treatment undone, on the learned potential PET-MAD-S (1.6): 23 s on 32 vCPUs (AMD EPYC 9755).", "r²SCAN+rVV10 relaxations of the surfaces that products leave behind, in our DFT code, with other functionals' single points, 2 runs (63 to 73 atoms): 813 to 5,642 s each on 32 vCPUs (Intel Xeon).", "basin hopping on the learned potentials PET-MAD-XS and PET-MAD-S (1.6), 4 runs (76 atoms): 1,418 to 3,573 s each on 16 vCPUs (AMD EPYC, Intel Xeon).", "random changes to structures, with no calculation, 2 runs: 4 to 5 s each on 4 vCPUs (AMD EPYC, Intel Xeon).", "relaxations with a learned potential, and not DFT, 6 runs (76 atoms): 1 to 42 s each on one shared H100.", "r²SCAN+rVV10 relaxations of a coverage's candidates in our DFT code, with other functionals' single points, 3 runs (76 atoms): 1,042 to 4,805 s each on 32 vCPUs (AMD EPYC, AMD EPYC 9755, Intel Xeon)."]}